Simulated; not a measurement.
{"formula": "MgHgZn2Se4", "space_group": "I-42m", "property": "point defect", "of": {"defect": "Al on Mg's site"}, "method": {"name": "HSE06 supercell at one k-point, with the atoms held where r²SCAN+rVV10 left them after a search in PBEsol, and corrected for its size", "program": "VASP 6.6.1, with our DFT code for the band gap and the permittivities, and pydefect 0.10.1 for the correction"}, "notes": ["Charges from +1 to −1 were calculated, in a supercell of 48 atoms whose images lie 10.9 Å apart. There, at one mean-value k-point, away from Γ, VASP relaxed eleven defect structures with PBEsol, and then, with r²SCAN+rVV10, the best at each charge that the defect held. A relaxation stops, often at its first step in the second functional, once it is predicted to gain under 4 meV more in the first or 8 meV in the second, and that gain is counted. One that runs out of steps may have up to 50 meV left. The size correction (after Kumagai and Oba) uses a static permittivity of 10.7 to 10.8 by axis.", "Only the nearest neighbours are listed, so longer bonds may be left out.", "A shallow level's depth isn't the hybrid's own, since the model takes its mass and permittivity from the study in r²SCAN.", "The remaining notes are on the crystal's structure and ground state.", "The gap in r²SCAN+rVV10 is typically 20 to 30% too narrow, by our tests.", "With spin–orbit coupling a gap in r²SCAN+rVV10 is usually too narrow, so it needn't be nearer the real one than the gap without."], "caution": "Some of these results are doubtful; see the notes after them.", "structure": {"cell": {"a": 5.789, "c": 11.845}, "sites": [["Mg", "2a", 0, 0, 0], ["Hg", "2b", 0, 0, 0.5], ["Zn", "4d", 0, 0.5, 0.25], ["Se", "8i", 0.2421, 0.2421, 0.1352]], "relaxed_in": "r²SCAN+rVV10", "starting_structure": "a calculated one from the Alexandria database"}, "values": {"host_band_gap_eV": 1.98, "stable_charges": [1, 0], "transition_levels": [{"charges": "+1/0", "above_valence_band_eV": 1.96, "below_conduction_band_eV": 0.02, "kind": "shallow donor"}]}, "ground_state": {"method": "r²SCAN+rVV10", "program": "our DFT code", "energy_above_hull_meV_per_atom": 29, "magnetic_order": "none"}, "notes_on_the_results": {"notes": ["VASP then ran HSE06 on two of the defect's structures and on the perfect cell, with the atoms held. Those are the states that were stable in r²SCAN or might become so, and the hybrid hasn't tested any other charge. The valence-band top is the perfect cell's highest level, moved by r²SCAN's step from its k-point to the true top, and the gap of 2.0 eV is HSE06's by our DFT code. These values leave out spin–orbit coupling, which narrows the ground state's gap by 0.11 eV.", "As the Fermi level rises through the gap, the defect's charge goes from +1 to 0. (+1/0) is shallow: no deeper state of its electron was found, and a hydrogen-like model with a calculated band mass of 0.14 free-electron masses binds it by roughly 0.017 eV. No negative state was found to be stable in the gap.", "Counting from the valence-band top, the study from r²SCAN+rVV10's energies, in the same gap, has (+1/0) shallow, about 0.017 eV from the conduction-band bottom by a hydrogen-like model.", "At a charge of +1, it has 4 Se at 2.41 Å, where Mg had 4 Se at 2.55 Å.", "In HSE06 some of the charge is in a band at a charge of 0, so that state is left out.", "At a charge of −1 the extra electrons spread widely from each of the search's usual starting structures that settled in PBEsol, whose conduction band lies too low. So four distorted starting structures were relaxed again at a k-point where that band lies 0.40 eV higher. The lowest structure that kept those electrons localised was relaxed in r²SCAN+rVV10 at the usual k-point, and kept them there too.", "These further numbers aren't settled. A state at a charge of 0 isn't counted, since some of the charge is in a band. If it is counted, then by HSE06's own states, at +1 and 0, (+1/0) lies 0.75 eV inside the conduction band. The energy of so spread an electron depends on the cell. At its one k-point, the perfect crystal's lowest empty level lies 1.10 eV above the conduction-band bottom, and the electron gains up to 0.11 eV by exchange with itself."], "on_the_method": {"known_error": "Twenty donors' levels were 0.13 eV from measured ones on average, but the eight deeper than 0.1 eV were 0.3 off and the worst 1.2."}}, "run_times": {"this_property": ["Our DFT code, r²SCAN single point, 2 runs (8 atoms): 5 s (75 k-points) and 17 s (200 k-points) on 4 vCPUs (AMD EPYC).", "Our DFT code, r²SCAN single point with band energies, 2 runs (8 atoms, 75 k-points): 11 s (bands at 3 k-points) and 13 s (bands at 49 k-points) on 4 vCPUs (AMD EPYC).", "Our DFT code, HSE06 single point (8 atoms, 75 k-points): 39 s on 16 vCPUs (AMD EPYC).", "Our DFT code, r²SCAN single point with band energies (8 atoms, 5×5×5 k-mesh, bands at 4 k-points): 11 s on 4 vCPUs (AMD EPYC).", "Our DFT code, r²SCAN DFPT Γ-point phonons, permittivity and Born charges with their ground state (8 atoms, 147 k-points, further k-points of its own for the field's response): 54 s on 16 vCPUs (AMD EPYC).", "pydefect, finite-size charge corrections, 15 runs: 2 to 4 s each on 4 vCPUs (AMD EPYC), summing to 53 s.", "Its runs, timed or not, include those on the perfect crystal, and the semilocal search for the defect's structures."]}}